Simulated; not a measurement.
{"material": "amorphous SiO₂/largely crystalline HfO₂ with an oxide layer of 75% Ca and 25% Sn", "family": "dipole layers between amorphous silica and largely crystalline hafnia", "design": {"dopant": "Sn", "codopant": "Ca", "share": 75}, "added_cations_1e14_per_cm2": {"Ca": 5.44, "Sn": 1.81}, "method": "Learned potentials made this structure. NEP89 quenched the two films, and PET-MAD relaxed them, and then, with every mass set to 25 u, melted the middle of the stack at 5000 K, held it at 3200 K for 4.5 ps, cooled it to 1400 K in 9 ps and then to 100 K, and relaxed it. r²SCAN at 500 eV (PAW, Γ point, dipole correction) then relaxed it for up to 12 steps, towards 0.12 eV/Å. Atoms tagged 0 stayed where the potentials put them, and those tagged 2 moved as one body. The undoped stacks' and crystalline oxides' values were calculated beforehand in the DFT code, with the same PAW files. A threshold shift is the vacuum step of a blank, which is the same stack with a layer of HfO₂, less this stack's.", "check_against_measurements": "This method missed its check: for six elements, differences between mean shifts were 0.32 V off, where 0.25 was allowed and predicting no change gives 0.44. That supports a large change's direction, and not its size. The other quantities are unchecked. No measured shift was compared for Ca. No measured shift was compared for Sn.", "limits": "There is no silicon channel, gate metal or fixed charge, and the layer was put at the interface by hand. The potentials have no explicit long-range electrostatics. PET-MAD's energies favour large dipoles more than r²SCAN's do, so it probably exaggerates differences between layers. The slab's free faces can set its gap. The melt's height is fixed by an assumed volume for each oxide, which the added thickness mostly repeats.", "note": "This is one small glass. Its step scatters from glass to glass by 0.6 to 1.2 V, depending on the layer, so only the mean of many is a prediction. A state's shares are as the DFT code divides it among the atoms, and another division would give other shares.", "zero_of_the_shifts": "The blank only adds HfO₂ to HfO₂, which should shift nothing, yet its vacuum step lies 0.26 ± 0.05 V from that of the stack with no layer, for an unknown cause. So the zero of these shifts is unsure by about that much, and those from the blank were mostly more negative than the measured ones.", "threshold_shift_of_all_cells_V": {"mean": -0.666, "standard_error": 0.08, "cells": 123, "mean_from_the_stack_with_no_layer": -0.394}, "r2SCAN": {"vacuum_step_hafnia_less_silica_eV": -1.274, "slab_gap_eV": 3.912, "highest_filled_state_shares": {"O": 0.94, "Si": 0.04, "Hf": 0.0, "Sn": 0.0, "Ca": 0.01}, "lowest_empty_state_shares": {"O": 0.55, "Si": 0.03, "Hf": 0.12, "Sn": 0.22, "Ca": 0.08}, "threshold_shift_V": -0.422, "largest_force_left_eV_per_angstrom": 0.103, "dopants": {"Ca": {"effective_coordination_number": 4.84, "oxygen_bond_angstrom": 2.32, "share_of_its_oxygens_on_Si": 0.67, "share_of_its_oxygens_on_Hf": 0.52}, "Sn": {"effective_coordination_number": 5.1, "oxygen_bond_angstrom": 2.019, "share_of_its_oxygens_on_Si": 0.45, "share_of_its_oxygens_on_Hf": 0.55}}, "Si_O_Si_bridges": 40, "oxygens_on_one_Si": 16, "O_O_bonds": 0}, "structure_from_the_learned_potentials": {"cell_angstrom": [10.5, 10.5, 29.0], "elements": "O O O O O Si Si O O O O O O O Si O O Si O O O Si Si Si Si O O Si O O O Si O Si O O O O O O O Si O O O Si O Si O O Si Si O O Si O Si O O Si Si O O O Si O Si O O Si O Si O O O O Hf Hf O Hf Hf O O O O O O O O Hf O O Hf Hf O Hf O Hf Hf O O O Hf O Hf Hf O Hf O Hf O O O O Hf O Hf Hf O Hf O Hf O Hf O O O O O O O O O O O O O O O Hf Hf Hf O O O Sn Ca Ca Ca O O O Ca Ca O Ca O O O O O Sn", "tags": "000100001100000111100001011101001111100100100110101111101101001110011110211212212211111222212122211111211222112122121222111211122212112221212112111111111111111111", "positions_angstrom": [[8.595, 2.858, 5.376], [7.49, 2.323, 7.686], [4.572, 2.184, 7.97], [3.149, 8.565, 13.392], [8.938, 7.068, 8.627], [7.246, 3.088, 6.277], [4.482, 1.883, 6.381], [7.182, 4.684, 6.56], [0.674, 2.889, 13.392], [3.994, 2.129, 10.676], [0.291, 10.341, 8.04], [3.583, 8.041, 5.924], [9.866, 8.601, 6.334], [5.073, 6.066, 6.488], [10.054, 2.414, 5.978], [10.306, 4.184, 11.359], [6.308, 2.972, 15.996], [4.509, 3.016, 9.43], [3.659, 4.485, 9.607], [5.875, 2.416, 5.697], [7.478, 7.368, 6.526], [3.532, 6.531, 6.528], [8.811, 2.454, 8.608], [6.516, 9.38, 10.997], [6.568, 6.095, 7.063], [7.357, 5.488, 10.871], [2.852, 10.405, 10.519], [4.145, 8.182, 12.195], [2.935, 6.519, 8.049], [3.759, 8.05, 10.561], [10.207, 0.818, 5.64], [3.209, 9.513, 6.512], [5.466, 9.133, 12.215], [6.536, 9.456, 15.096], [0.64, 10.007, 15.788], [0.921, 6.158, 12.751], [8.932, 1.122, 9.454], [2.65, 5.409, 5.714], [6.499, 6.269, 8.684], [5.96, 3.595, 9.815], [4.184, 0.282, 6.136], [2.167, 3.931, 6.255], [1.333, 5.807, 10.067], [8.343, 9.506, 8.153], [10.048, 2.59, 7.588], [8.125, 6.726, 10.026], [8.544, 3.612, 9.67], [9.527, 10.202, 9.05], [7.191, 3.156, 12.132], [0.786, 3.398, 5.552], [5.015, 3.961, 15.988], [2.765, 1.295, 11.389], [9.945, 9.648, 10.508], [5.441, 9.863, 9.779], [0.257, 5.753, 11.359], [2.064, 4.099, 7.89], [3.82, 9.465, 9.634], [2.49, 9.678, 19.6], [1.741, 9.798, 5.916], [7.321, 3.849, 10.737], [8.673, 8.107, 7.358], [3.147, 9.31, 8.114], [9.496, 6.685, 10.98], [7.712, 10.291, 11.667], [9.378, 10.462, 11.825], [3.262, 2.797, 5.851], [2.335, 5.307, 8.96], [7.188, 7.993, 10.528], [9.529, 1.602, 11.933], [0.215, 2.727, 11.857], [10.329, 10.017, 13.065], [0.245, 10.005, 6.45], [3.91, 2.687, 23.557], [2.326, 4.48, 17.778], [2.384, 6.502, 15.219], [1.468, 2.686, 23.618], [9.02, 1.01, 19.472], [2.617, 4.436, 23.192], [9.117, 7.935, 21.603], [1.214, 2.612, 17.904], [0.029, 6.185, 22.093], [9.158, 9.691, 23.554], [5.068, 2.75, 19.903], [9.976, 6.253, 19.694], [4.839, 4.016, 17.669], [3.835, 3.388, 15.086], [5.273, 0.818, 18.14], [9.157, 2.69, 23.556], [6.716, 2.688, 23.611], [2.616, 0.936, 23.191], [6.397, 0.938, 21.793], [10.382, 0.959, 17.904], [7.863, 4.437, 23.185], [3.715, 4.355, 19.448], [1.468, 9.684, 23.616], [0.031, 2.687, 22.088], [9.12, 0.944, 21.6], [6.48, 2.608, 18.182], [3.692, 0.894, 19.433], [7.76, 9.91, 19.66], [5.291, 5.53, 15.614], [4.565, 6.637, 12.609], [2.616, 7.934, 23.194], [6.979, 9.511, 16.715], [1.114, 9.764, 18.037], [5.279, 6.188, 22.083], [6.393, 4.438, 21.794], [7.864, 7.937, 23.186], [10.345, 2.682, 19.89], [1.095, 5.949, 18.328], [3.869, 0.938, 21.606], [10.366, 9.748, 19.925], [6.717, 6.188, 23.609], [3.91, 9.69, 23.563], [8.97, 8.192, 19.47], [3.868, 7.942, 21.607], [3.472, 7.861, 19.511], [7.866, 0.938, 23.183], [1.145, 0.937, 21.802], [0.032, 9.685, 22.087], [4.642, 8.112, 17.929], [8.988, 4.257, 19.443], [2.478, 0.827, 17.713], [5.279, 2.687, 22.085], [10.319, 4.317, 17.886], [9.669, 8.818, 17.648], [7.261, 7.624, 18.781], [1.143, 4.438, 21.806], [1.47, 6.185, 23.624], [3.912, 6.188, 23.56], [1.778, 7.794, 17.985], [6.718, 9.688, 23.611], [2.334, 6.027, 19.834], [5.792, 0.311, 14.656], [9.114, 4.444, 21.601], [3.866, 4.442, 21.604], [9.158, 6.187, 23.565], [4.927, 9.597, 20.055], [1.145, 7.932, 21.805], [0.498, 1.124, 14.468], [5.278, 9.689, 22.088], [8.92, 10.346, 16.385], [2.532, 2.622, 19.52], [6.395, 7.939, 21.794], [7.785, 2.58, 19.802], [6.148, 9.404, 18.493], [7.259, 1.997, 13.974], [5.184, 6.01, 10.402], [1.804, 4.36, 14.656], [1.344, 2.36, 15.874], [4.867, 6.096, 19.849], [2.754, 1.081, 12.988], [3.786, 1.136, 15.026], [0.988, 8.091, 13.927], [5.657, 8.122, 14.984], [6.018, 6.189, 17.767], [7.448, 4.506, 18.262], [9.202, 1.411, 15.09], [1.408, 2.101, 10.943], [8.107, 9.48, 14.669], [7.942, 1.222, 17.65], [4.178, 6.915, 14.626]]}, "structure_after_r2SCAN": {"cell_angstrom": [10.5, 10.5, 29.0], "elements": "O O O O O Si Si O O O O O O O Si O O Si O O O Si Si Si Si O O Si O O O Si O Si O O O O O O O Si O O O Si O Si O O Si Si O O Si O Si O O Si Si O O O Si O Si O O Si O Si O O O O Hf Hf O Hf Hf O O O O O O O O Hf O O Hf Hf O Hf O Hf Hf O O O Hf O Hf Hf O Hf O Hf O O O O Hf O Hf Hf O Hf O Hf O Hf O O O O O O O O O O O O O O O Hf Hf Hf O O O Sn Ca Ca Ca O O O Ca Ca O Ca O O O O O Sn", "tags": "000100001100000111100001011101001111100100100110101111101101001110011110211212212211111222212122211111211222112122121222111211122212112221212112111111111111111111", "positions_angstrom": [[8.595, 2.858, 5.376], [7.49, 2.323, 7.686], [4.572, 2.184, 7.97], [3.164, 8.528, 13.37], [8.938, 7.068, 8.627], [7.246, 3.088, 6.277], [4.482, 1.883, 6.381], [7.182, 4.684, 6.56], [0.705, 2.939, 13.237], [3.972, 2.108, 10.677], [0.291, 10.341, 8.04], [3.583, 8.041, 5.924], [9.866, 8.601, 6.334], [5.073, 6.066, 6.488], [10.054, 2.414, 5.978], [10.254, 4.154, 11.222], [6.437, 2.871, 15.66], [4.486, 3.004, 9.431], [3.635, 4.471, 9.624], [5.875, 2.416, 5.697], [7.478, 7.368, 6.526], [3.532, 6.531, 6.528], [8.811, 2.454, 8.608], [6.496, 9.361, 10.93], [6.568, 6.095, 7.063], [7.333, 5.472, 10.873], [2.821, 10.387, 10.452], [4.137, 8.152, 12.148], [2.935, 6.519, 8.049], [3.741, 8.041, 10.525], [10.207, 0.818, 5.64], [3.209, 9.513, 6.512], [5.452, 9.114, 12.152], [6.496, 9.396, 14.835], [0.782, 9.91, 15.466], [0.928, 6.06, 12.696], [8.969, 1.138, 9.476], [2.65, 5.409, 5.714], [6.499, 6.269, 8.684], [5.926, 3.598, 9.822], [4.184, 0.282, 6.136], [2.167, 3.931, 6.255], [1.31, 5.819, 10.033], [8.343, 9.506, 8.153], [10.048, 2.59, 7.588], [8.101, 6.704, 10.009], [8.511, 3.66, 9.592], [9.527, 10.202, 9.05], [7.285, 3.059, 12.039], [0.786, 3.398, 5.552], [5.122, 3.822, 15.635], [2.694, 1.273, 11.29], [9.932, 9.563, 10.457], [5.428, 9.849, 9.723], [0.23, 5.717, 11.308], [2.064, 4.099, 7.89], [3.813, 9.446, 9.608], [2.595, 9.559, 19.226], [1.741, 9.798, 5.916], [7.318, 3.842, 10.695], [8.673, 8.107, 7.358], [3.147, 9.31, 8.114], [9.468, 6.658, 10.972], [7.698, 10.296, 11.556], [9.365, 10.329, 11.789], [3.262, 2.797, 5.851], [2.335, 5.307, 8.96], [7.169, 7.968, 10.51], [9.667, 1.457, 11.968], [0.211, 2.723, 11.737], [10.325, 9.792, 12.964], [0.245, 10.005, 6.45], [4.0, 2.537, 23.148], [2.433, 4.315, 17.359], [2.406, 6.403, 15.18], [1.558, 2.536, 23.209], [9.103, 0.869, 19.091], [2.708, 4.285, 22.783], [9.208, 7.785, 21.194], [1.284, 2.484, 17.568], [0.119, 6.035, 21.684], [9.249, 9.54, 23.145], [5.164, 2.599, 19.512], [10.108, 6.11, 19.265], [4.944, 3.868, 17.314], [3.929, 3.223, 14.781], [5.387, 0.668, 17.754], [9.248, 2.54, 23.147], [6.807, 2.537, 23.202], [2.707, 0.785, 22.782], [6.488, 0.788, 21.384], [10.476, 0.818, 17.544], [7.954, 4.287, 22.776], [3.801, 4.213, 19.05], [1.558, 9.534, 23.208], [0.121, 2.537, 21.679], [9.21, 0.794, 21.191], [6.584, 2.474, 17.816], [3.808, 0.756, 19.042], [7.873, 9.752, 19.27], [5.35, 5.399, 15.29], [4.518, 6.595, 12.526], [2.707, 7.784, 22.785], [7.13, 9.33, 16.386], [1.215, 9.637, 17.662], [5.369, 6.038, 21.674], [6.484, 4.288, 21.385], [7.954, 7.786, 22.777], [10.446, 2.547, 19.481], [1.223, 5.82, 17.853], [3.96, 0.788, 21.197], [10.46, 9.596, 19.526], [6.808, 6.038, 23.2], [4.001, 9.54, 23.154], [9.097, 8.031, 19.051], [3.959, 7.791, 21.198], [3.55, 7.72, 19.107], [7.957, 0.788, 22.774], [1.236, 0.786, 21.393], [0.123, 9.535, 21.678], [4.723, 7.968, 17.513], [9.106, 4.134, 19.033], [2.614, 0.682, 17.321], [5.37, 2.537, 21.676], [10.428, 4.177, 17.466], [9.786, 8.655, 17.229], [7.365, 7.464, 18.44], [1.234, 4.288, 21.397], [1.56, 6.035, 23.215], [4.003, 6.038, 23.151], [1.893, 7.694, 17.638], [6.808, 9.538, 23.202], [2.426, 5.874, 19.387], [5.622, 0.2, 14.556], [9.205, 4.293, 21.192], [3.956, 4.291, 21.195], [9.249, 6.036, 23.156], [5.019, 9.44, 19.65], [1.236, 7.782, 21.396], [0.604, 1.041, 14.111], [5.369, 9.538, 21.679], [9.009, 10.256, 16.01], [2.631, 2.474, 19.14], [6.485, 7.788, 21.386], [7.89, 2.452, 19.42], [6.259, 9.236, 18.128], [7.269, 1.733, 13.762], [5.17, 5.978, 10.393], [1.914, 4.259, 14.498], [1.475, 2.2, 15.571], [4.96, 5.956, 19.446], [2.541, 0.99, 12.876], [3.65, 0.996, 15.095], [1.008, 7.994, 13.865], [5.76, 7.977, 14.736], [6.146, 6.034, 17.408], [7.566, 4.37, 17.875], [9.314, 1.334, 14.819], [1.382, 2.114, 10.779], [7.999, 9.632, 14.248], [8.035, 1.087, 17.278], [4.186, 6.864, 14.554]]}, "run_times": ["melt and quench of 2 cells with the learned potential PET-MAD, 64 runs (162 atoms): 1,901 to 6,134 s each on 4 vCPUs (AMD EPYC, Intel Xeon).", "r²SCAN relaxation, 128 runs (162 atoms): 123 to 1,045 s each on 16 vCPUs (AMD EPYC, Intel Xeon).", "HSE06 single point, 4 runs (162 atoms): 644 to 1,051 s each on 16 vCPUs (Intel Xeon)."]}